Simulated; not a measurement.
{"fragment": "Co(EtCp)2", "formula": "CoC14H18", "abbreviations": {"EtCp": "ethylcyclopentadienyl, C7H9"}, "face": "CoAl(110)", "about": "Part of a network of reactions for the thermal atomic layer deposition of CoAl on itself. The slab was cut from the crystal at rev-vdW-DF2's lattice (a = 2.839 Å), and is 6.2 Å thick, with its lowest 50% of atoms held and Al and Co outermost. It's the face that NiAl and RhAl have lowest in rev-vdW-DF2, and its surface energy is 5% above that of CoAl's own lowest, (210), at the middle of the film's range of chemical potentials. In rev-vdW-DF2's tests of this slab with Cl, CO and an adatom, a finer k-mesh than the energies' moved an energy of adsorption by up to 0.02 eV (0.8%), a wider cell (where the site was the same) by 0.006 eV (0.3%), and more held layers by 0.04 eV (1.9%), where the percentages are of those energies' mean size. The clean slab has no moment in rev-vdW-DF2, but r²SCAN+rVV10 has a magnetic state that is 41 meV an atom lower, which isn't used.", "method": "Plane-wave PAW DFT. rev-vdW-DF2 made the structures and vibrations, from starts that learned potentials proposed, and r²SCAN+rVV10, optB88-vdW and RPBE are single points on those structures. optB88-vdW is close kin to rev-vdW-DF2, so their agreement shows little, and RPBE has no dispersion, so it binds large fragments too weakly. A star marks what is adsorbed. Each fragment is alone in its cell on a clean face, where a film that grows is crowded and rough. Energies are electronic, with no zero-point energy unless they say so. The slab is Al56Co56, with its lowest 56 atoms held, in a cell of 1.60 nm² by 27.5 Å, with a dipole correction. Its k-mesh is 2×2 shifted for structures and 2×2 shifted for energies, which are extrapolated from a Gaussian smearing of 0.2 eV. Each energy had a search for lower electronic states. rev-vdW-DF2's also tested for a magnet, and the other methods have spin only where it found one. Free molecules and solids were relaxed in rev-vdW-DF2 too, in cells and meshes of their own, and each method has one cutoff for them and the slab. Atoms count as bonded within 1.22 times the sum of their covalent radii plus 0.1 Å, and hollows of different stacking aren't told apart. Wavenumbers are with the slab held still, so by the reduced mass the stretch of a bond to one of its atoms is too low, by up to about half where that atom is much the lighter.", "search": "The learned potential PET-MAD relaxed 112 starts, which were made by bringing the free molecule down onto the face, so a form that lies behind a barrier isn't among them. It then tried 96 changes to the lowest. Another learned potential relaxed 144 more starts. DFT relaxed 4 of the proposed structures. Its metal stayed off the slab. ", "known_errors": ["Against 9 binding energies of H, O and small molecules on Ru, Rh and Ir, derived from measurements, the mean absolute error was 0.33 eV (29% of the mean size) in rev-vdW-DF2, 0.49 (43%) in r²SCAN+rVV10, 0.33 (29%) in optB88-vdW and 0.29 (25%) in RPBE. In rev-vdW-DF2, all of them were too strong. RPBE's error is mostly that of NH₃ and two alkanes, which it binds too weakly or not at all. In rev-vdW-DF2, 7 differences between them of over 0.2 eV (0.61 on average) were 25% off, and 100% had the right sign. So rev-vdW-DF2 missed our pass mark (0.2 eV and 25%, with differences under 50% off and 85% right in sign). Trends between faces are barely tested. No measured case had a halogen, a precursor or a large ligand, or was on Mo or a compound.", "In all 26 whole reactions that were checked against tabulated enthalpies (of metal halides, carbonyls and RuO₄), all four methods put the way from the gaseous precursor to the film too far uphill, by a mean 1.6 to 1.9 eV a molecule (47% to 57% of the mean size). Their spread doesn't show this error, and how it's shared among the steps is unknown.", "A random 75 early fragments were searched again, about three times as hard and from another seed. In rev-vdW-DF2 that found a state over 0.1 eV lower (3% of a mean formation energy) in 6 of them, by at most 0.8 eV. The larger ones among them had had about 50 to 65 starts on PET-MAD, where later ones have 112."], "adsorption_energy_eV": {"reaction": "Co(EtCp)2(g) → Co(EtCp)2*", "unpaired_electrons_in_the_gas": 1, "rev-vdW-DF2": -1.73, "r²SCAN+rVV10": -1.8, "optB88-vdW": -1.65, "RPBE": 0.12, "range": "1.92 eV, 145% of their mean size (0.15 eV without RPBE)", "signs": "differ, but only by RPBE's"}, "formation_energy_eV": {"reaction": "Co(solid) + 14 CH4(g) → Co(EtCp)2* + 19 H2(g)", "rev-vdW-DF2": 12.81, "r²SCAN+rVV10": 14.5, "optB88-vdW": 12.84, "RPBE": 16.68, "range": "3.87 eV, 27% of their mean size (1.69 eV without RPBE)", "signs": "agree"}, "desorption": {"about": "Whole, by detailed balance with an ideal gas, assuming that every collision sticks with no barrier, on 15 sites a nm². It may react sooner. The adsorbate's atoms vibrate harmonically on a rigid slab, with imaginary modes and those under 50 cm⁻¹ raised to that, which understates the entropy of what is loosely bound.", "°C": [200, 300, 400], "rev-vdW-DF2_zero_point_change_on_adsorbing_eV": -0.02, "free_energy_of_adsorption_at_10_Pa_eV": {"rev-vdW-DF2": [-0.22, 0.1, 0.41], "r²SCAN+rVV10": [-0.29, 0.03, 0.34], "optB88-vdW": [-0.14, 0.18, 0.49]}, "log10_rate_constant_per_s": {"rev-vdW-DF2": [1.4, 4.5, 6.7], "r²SCAN+rVV10": [0.6, 3.9, 6.2], "optB88-vdW": [2.2, 5.2, 7.3], "range": [1.6, 1.3, 1.1]}, "unbound_at_this_structure_or_too_weakly_bound_for_a_rate_in": ["RPBE"]}, "in_rev-vdW-DF2": {"bonded": "C to 1 Co; C to 1 Al and 2 Co; H to 1 Co", "bonds_to_the_slab_Å": {"C28–Co(s)": [2.16], "C30–Co(s)": [2.08, 2.21], "C30–Al(s)": [2.41], "H31–Co(s)": [1.69]}, "own_bonds_Å": {"C2–C6": 1.53, "Co1–C9": 2.09, "C6–C9": 1.5, "Co1–C10": 2.07, "C9–C10": 1.44, "Co1–C12": 2.06, "C10–C12": 1.43, "Co1–C14": 2.04, "C12–C14": 1.43, "Co1–C16": 2.05, "C9–C16": 1.43, "C14–C16": 1.43, "C18–C22": 1.53, "Co1–C25": 2.02, "C22–C25": 1.5, "Co1–C26": 2.01, "C25–C26": 1.43, "Co1–C28": 2.13, "C26–C28": 1.45, "Co1–C30": 2.29, "C28–C30": 1.5, "C30–H31": 1.19, "Co1–C32": 2.01, "C25–C32": 1.43, "C30–C32": 1.5}, "bader_charge_e": -0.16, "bader_charges_e": {"Co1": 0.69, "C2": 0.02, "C6": 0.06, "C9": -0.08, "C10": -0.11, "C12": -0.1, "C14": -0.1, "C16": -0.11, "C18": 0.03, "C22": 0.06, "C25": -0.07, "C26": -0.12, "C28": -0.2, "C30": -0.37, "C32": -0.22}, "work_function_eV": {"clean": 5.01, "with_it": 3.62}, "d_band_centre_of_the_bonded_atoms_when_clean_eV": -0.72, "largest_move_of_a_slab_atom_Å": 0.2, "wavenumbers_cm-1": "33 36 46 56 70 76 82 109 114 131 165 192 210 227 253 270 293 309 323 356 383 392 411 440 476 478 554 564 578 613 615 717 754 764 779 805 807 812 819 826 842 862 884 888 890 907 971 979 1012 1028 1036 1038 1046 1047 1058 1059 1076 1166 1190 1198 1218 1240 1250 1262 1293 1303 1334 1338 1355 1359 1365 1366 1385 1412 1413 1435 1438 1446 1449 1457 1460 2033 2884 2887 2923 2932 2938 2950 2994 2999 3006 3016 3063 3104 3117 3117 3132 3143 3150", "poses_and_their_eV_above_it_on_the_structures_mesh": [["C to 1 Co; C to 1 Al and 2 Co; H to 1 Co", 0.0], ["no bond to the slab", 0.05], ["C to 1 Co (×2); C to 1 Al and 2 Co", 0.05]], "structure_Å": "Co1 0.00 0.00 3.87; C2 -3.28 -2.16 3.62; H3 -3.29 -1.20 3.09; H4 -3.83 -2.88 3.00; H5 -3.82 -2.03 4.57; C6 -1.85 -2.65 3.85; H7 -1.87 -3.61 4.40; H8 -1.38 -2.89 2.88; C9 -0.97 -1.69 4.60; C10 0.45 -1.81 4.77; H11 1.07 -2.58 4.32; C12 0.91 -0.72 5.57; H13 1.94 -0.52 5.86; C14 -0.22 0.09 5.90; H15 -0.21 1.01 6.48; C16 -1.38 -0.51 5.30; H17 -2.39 -0.11 5.34; C18 -1.74 3.37 4.19; H19 -2.42 3.33 3.32; H20 -2.05 2.59 4.90; H21 -1.88 4.35 4.67; C22 -0.29 3.19 3.75; H23 -0.03 3.97 3.01; H24 0.40 3.33 4.60; C25 0.00 1.87 3.10; C26 1.29 1.25 2.97; H27 2.22 1.62 3.40; C28 1.18 0.09 2.10; H29 1.87 -0.75 2.19; C30 -0.23 0.00 1.60; H31 -0.74 -1.08 1.62; C32 -0.94 1.03 2.42; H33 -2.02 1.18 2.42; Co(s) 1.20 0.50 -0.02; Al(s) -1.10 1.46 -0.11; Co(s) -0.96 -1.05 -0.05"}, "run_times": ["a search for a fragment's poses with the learned potential PET-MAD (145 atoms): 1,789 s on 16 vCPUs (AMD EPYC).", "relaxations with a learned potential, and not DFT (145 atoms): 36 s on one shared H100.", "rev-vdW-DF2 relaxation of a slab, 5 runs (112 to 145 atoms): 90 to 2,371 s each on 16 vCPUs (AMD EPYC, Intel Xeon).", "rev-vdW-DF2 single point on a slab, with a search for lower electronic states, 4 runs (112 to 145 atoms): 52 to 3,902 s each on 16 vCPUs (AMD EPYC, Intel Xeon).", "r²SCAN+rVV10 single point on a slab, with a search for lower electronic states, 2 runs (112 to 145 atoms): 224 to 288 s each on 16 vCPUs (AMD EPYC, Intel Xeon).", "optB88-vdW single point on a slab, with a search for lower electronic states, 2 runs (112 to 145 atoms): 51 to 95 s each on 16 vCPUs (AMD EPYC, Intel Xeon).", "RPBE single point on a slab, with a search for lower electronic states, 2 runs (112 to 145 atoms): 48 to 50 s each on 16 vCPUs (AMD EPYC, Intel Xeon).", "rev-vdW-DF2 force constants of an adsorbate by finite differences in the DFT code, 6 runs (145 atoms): 757 to 3,023 s each on 16 vCPUs (AMD EPYC, Intel Xeon)."]}